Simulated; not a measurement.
{"formula": "BaEu2F8", "space_group": "C2/m", "property": "orbital make-up of the electronic states", "method": {"name": "r²SCAN, with Löwdin's projections of the states", "program": "our DFT code", "known_error": "In our tests on 61 crystals, our DFT code and VASP agreed within 0.05 eV on a centre and 1 point on a share nine times in ten, but another choice of orbitals often changes a share by 10 to 60% of itself, and typically moves a centre by 0.1 eV, or by 0.3 for an early metal's d and 0.7 for a metal's p."}, "notes": ["Our DFT code projects the states on free atoms' orbitals, made orthogonal by Löwdin's method, and our own script averages over energy, so counts and shares are approximate.", "A shell's centre is the mean energy of the middle 80% of its filled states, over all its element's atoms, and its marks are the means around their 10% and 90% points. Its count includes its share of the bonds, so a formally empty shell has one too.", "What a shell has below the lowest energy that is counted, as in the 2s bands of N, O and F, is left out, so its count can be short.", "Energies are from the valence-band top, and states are counted down to −12 eV, or −17 for Ba 5p. A shell may have gaps between its marks, so its centre is a mean and needn't be a level. Weight in a distant band can pull a mark far out, and the centre too.", "The shares of the highest filled and the lowest empty state are means over any states that are degenerate with them. Those within 0.3 eV can differ, since a flatter band nearby can outweigh that state.", "The rest of the states lies in shells that aren't named, such as most elements' outer s, or in no orbital, as between the atoms. Most metals' empty p shells aren't projected on, so their neighbours' counts and shares take in part of that weight.", "The empty d shell of Ba is projected on for the shares, and not for the counts.", "The d shells of Ba and Eu are wide enough to take in part of the neighbours' states, so their weight in the filled states can be too high.", "These states are calculated without spin–orbit coupling, which would split Ba 5p and Eu 4f.", "The remaining notes are on the crystal's structure and ground state.", "r²SCAN puts Eu's filled 4f levels too high, which narrows the gap of a compound of divalent Eu or closes it, and its volume can be 5% too small. It also binds trivalent Eu too weakly, by about 0.6 eV for each Eu atom beyond its usual error, in our test against measurement.", "Beside the open 4f shell of trivalent Ce, Eu or Yb, the gap in r²SCAN usually opens at the 4f levels, and was 4 to 8 times too narrow in our tests on five oxides.", "r²SCAN can choose the wrong magnetic order, or give one to a crystal that really has none."], "caution": "The crystal's structure or ground state is in some doubt; see the notes after the results.", "values": {"filled_shells": {"Ba 5p": {"electrons_per_atom": 5.9, "centre_eV": -9.71, "lower_mark_eV": -9.8, "upper_mark_eV": -8.8}, "Eu 5d": {"electrons_per_atom": 0.9, "centre_eV": -3.38, "lower_mark_eV": -3.9, "upper_mark_eV": -2.4}, "Eu 4f": {"electrons_per_atom": 6.1, "centre_eV": -0.54, "lower_mark_eV": -1.7, "upper_mark_eV": 0.0}, "F 2p": {"electrons_per_atom": 5.6, "centre_eV": -2.54, "lower_mark_eV": -3.7, "upper_mark_eV": -1.6}}, "shares_within_0.3_eV_of_the_valence_band_top_percent": {"Eu 4f": 92, "F 2p": 7, "the rest": 1}, "shares_within_0.3_eV_of_the_conduction_band_bottom_percent": {"Eu 4f": 92, "F 2p": 6, "the rest": 1}, "shares_of_the_highest_filled_state_percent": {"Eu 4f": 88, "F 2p": 11, "the rest": 1}, "shares_of_the_lowest_empty_state_percent": {"Eu 4f": 93, "F 2p": 6, "Eu 5d": 1, "the rest": 1}}, "structure": {"cell": {"a": 7.095, "b": 10.665, "c": 4.341, "beta": 100.24}, "sites": [["Ba", "2a", 0, 0, 0], ["Eu", "4h", 0, 0.3238, 0.5], ["F", "4g", 0, 0.2554, 0], ["F", "4i", 0.3844, 0, 0.2185], ["F", "8j", 0.1869, 0.1386, 0.5683]], "relaxed_in": "r²SCAN", "starting_structure": "a calculated one, made by putting other elements into a structure from the Materials Project or the Crystallography Open Database and relaxing it with the learned potential PET-OMat"}, "ground_state": {"method": "r²SCAN", "program": "our DFT code", "energy_above_hull_meV_per_atom": 0, "magnetic_order": "antiferromagnetic", "kind_of_order_is_decided_in_this_method": false}, "notes_on_the_results": {"notes": ["The highest energy at which Ba 5p holds most of the states is −9.58 eV, and the next band begins 5.45 eV above that.", "The remaining notes are on the crystal's structure and ground state.", "Its Eu has a moment of about 6 μB, which marks it as trivalent, or nearly so. The real trivalent ion has no moment in its ground state, since its orbital moment, which is left out here, cancels its spin. r²SCAN also puts its one empty majority-spin 4f level at or just above the Fermi level, which closes any real gap or makes it far too narrow.", "The magnetic order is undecided, since the lowest states are too close to rank with confidence.", "The gap depends on the order: in r²SCAN and on the same k-points, another state, with a net moment of 12.0 μB per formula unit, has a gap that is 0.07 eV narrower."]}, "run_times": {"this_property": ["Our DFT code, r²SCAN single point with density of states, 2 runs (11 atoms, 175 k-points, 1,300-point k-mesh for the density of states, spin-polarised): 1.7 to 2.8 min each on 16 vCPUs (Intel Xeon).", "Of these, the runs added for the analysis of the shells (methods run: r²SCAN) used 27 vCPU-minutes.", "Of these, the runs added for the analysis of the band edges (methods run: r²SCAN) used 44 vCPU-minutes.", "A calculation may also rest on runs that weren't added for it."]}}